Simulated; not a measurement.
{"formula": "Pt4Cu15Au", "space_group": "P4/mmm", "property": "optical response and colour of a metal", "method": {"name": "r²SCAN", "program": "dft", "known_error": "In our tests on 21 metals, its reflectance near 633 nm missed the measured one by 4 percentage points in the median, but by 19 to 28 in copper, TiN and AuAl₂, and in an earlier test by 38 in VN."}, "notes": ["The spectrum is that of independent particles, without local fields or spin–orbit coupling. The free electrons' damping isn't calculated, but taken as 0.1 eV. The transitions between bands are smeared by 0.1 eV, and their lifetimes, which would smooth peaks and dips, are left out.", "A reflectance is a flat surface's at normal incidence, and the colour is that of its mirror reflection in daylight. They and ε are means over polarisations. The film is free-standing and has that mean ε, and the sunlight is AM1.5G. The sphere is far smaller than the wavelength, and a value for a range is a mean over photon energy.", "r²SCAN puts the filled d bands of Cu too high, so any transitions from them begin too low, in a true metal by some tenths of an eV.", "The lowest plasmon is taken as the first energy at which ε₁ rises through zero with an ε₂ under 2, or under 5 if that zero is sharp."], "structure": {"cell": {"a": 3.696, "c": 18.44}, "sites": [["Pt", "2g", 0, 0, 0.2016], ["Pt", "2g", 0, 0, 0.4005], ["Cu", "1c", 0.5, 0.5, 0], ["Cu", "2e", 0, 0.5, 0.5], ["Cu", "2h", 0.5, 0.5, 0.2019], ["Cu", "2h", 0.5, 0.5, 0.4007], ["Cu", "4i", 0, 0.5, 0.1027], ["Cu", "4i", 0, 0.5, 0.3012], ["Au", "1a", 0, 0, 0]], "relaxed_in": "r²SCAN", "starting_structure": "a calculated one from the Alexandria database"}, "values": {"unscreened_plasma_energy_of_free_electrons_eV": 6.23, "least_unscreened_plasma_energy_over_polarisations_eV": 6.06, "polarisation_of_plasmon_and_onset": "none, as they are those of the mean ε", "lowest_plasmon_eV": null, "interband_onset_eV": null, "reflectance_percent": {"450 nm": 58, "550 nm": 63, "633 nm": 67, "650 nm": 68}, "permittivity_at_633_nm": {"ε1": -12, "ε2": 18}, "interband_ε2": {"0.5 eV": 28, "0.75 eV": 35, "1 eV": 41, "1.25 eV": 28, "1.5 eV": 24, "2 eV": 17, "3 eV": 9.9, "5 eV": 5.0}, "plasmonic_quality_−ε1/ε2_at_633_nm": 0.65, "colour_CIELAB": {"L*": 84, "a*": 2, "b*": 5, "C*": 5}, "sunlight_absorbed_by_an_opaque_piece_percent": 31, "daylight_through_a_10_nm_film_percent": 27, "width_of_hyperbolic_range_eV": 0.0, "absorption_of_a_small_sphere_in_water_um2_per_um3": {"400 to 700 nm": 19, "700 to 1350 nm": 4.1}, "mean_interband_ε2_from_800_to_2500_nm": 32}, "ground_state": {"method": "r²SCAN", "program": "dft", "energy_above_hull_meV_per_atom": 1, "magnetic_order": "none"}, "notes_on_the_results": {"notes": ["The free electrons' plasma energy is 6.23 eV (6.3 across c and 6.1 along c). The mean ε₁ first rises through zero at 8.10 eV, but with an ε₂ of 3.2 that is too damped to count as a plasmon. With such a loss a zero counts only if its width is under a fifth of its energy, and this one's width is more than that energy. The mean ε has no plasmon up to 24 eV.", "Up to 8 eV, the mean ε₂ of the transitions between bands has a local peak of 43 at 0.9 eV. It is already over 1 at 0.3 eV, the lowest energy that is looked at, so no onset is given.", "The absorption of a small sphere of it in water has no strong, clear peak between 0.5 and 5 eV, but rises to 84 μm² per μm³ by 5 eV. The sphere's plasmon needs ε₁ near −3.5 and a small ε₂."]}, "run_times": {"this_property": ["r²SCAN single point with independent-particle optics (20 atoms, 288 k-points, 293 bands, k·p interpolation between the k-points): 15 min on 4 vCPUs (Intel Xeon)."]}}